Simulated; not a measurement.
{"formula": "Ac2N2Te", "space_group": "C2/c", "property": "electric field gradients and quadrupole couplings", "method": {"name": "r²SCAN", "program": "dft", "known_error": "In our tests on 74 crystals, 83 quadrupole couplings of various elements lay typically 10% from the measured ones, and within 25% four times in five, though small ones can be far off."}, "notes": ["The gradients are for atoms at rest. Vzz is the tensor's principal value of largest size. A coupling is the size of eQVzz/h, for the isotope's tabulated quadrupole moment Q (Stone, IAEA, INDC(NDS)-0833, 2021).", "Spin–orbit coupling is left out, which can move the gradients at and beside Te. In our tests it moved some heavy elements' by next to nothing, and Bi's in Bi₂Se₃ by over half.", "We haven't compared a gradient at Ac with measurement, so the known error doesn't cover it."], "caution": "Some of these results are doubtful; see the notes after them.", "structure": {"cell": {"a": 15.382, "b": 4.5, "c": 7.091, "beta": 100.01}, "sites": [["Ac", "8f", 0.1537, 0.2186, 0.1521], ["N", "8f", 0.2256, 0.369, 0.5294], ["Te", "4e", 0, 0.7216, 0.25]], "relaxed_in": "r²SCAN", "starting_structure": "a calculated one from the Open Quantum Materials Database"}, "values": {"sites": {"Ac": {"Vzz_1e21_V_per_m2": -15.7, "asymmetry": 0.97}, "N": {"Vzz_1e21_V_per_m2": 5.85, "asymmetry": 0.17, "Vzz_axis": "towards a neighbouring N", "isotope": "14N", "quadrupole_coupling_size_MHz": 2.89, "highest_NQR_line_MHz": 2.29}, "Te": {"Vzz_1e21_V_per_m2": 8.85, "asymmetry": 0.81}}}, "ground_state": {"method": "r²SCAN", "program": "dft", "energy_above_hull_meV_per_atom": 42, "magnetic_order": "none"}, "notes_on_the_results": {"notes": ["By Löwdin's projections, N's p orbital along the axis of Vzz holds 1.09 electrons, and the two across it 1.40 each on average. These counts move charge from anions to cations, so they compare only between sites with like neighbours, and to about 0.03 electron. In our tests such counts followed large changes of a gradient, but not always those of about 10%.", "Where the asymmetry is near 1, Vzz's sign and axis say little.", "The remaining notes are on the crystal's structure and ground state.", "Without spin–orbit coupling, a narrow gap in r²SCAN of a compound of Sb, Te, Hg or Tl can be too wide as well as too narrow."]}, "run_times": {"this_property": ["r²SCAN single point with electric field gradients (10 atoms, 160 k-points): 31 s on 4 vCPUs (Intel Xeon).", "r²SCAN single point (10 atoms, 160 k-points): 43 s on 4 vCPUs (Intel Xeon).", "Together these used 4.9 vCPU-minutes."]}}